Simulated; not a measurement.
{"formula": "Sr2YPd4Sn3", "space_group": "P-4m2", "property": "electric field gradients and quadrupole couplings", "method": {"name": "r²SCAN", "program": "our DFT code", "known_error": "In our tests on 74 crystals, 83 quadrupole couplings of various elements lay typically 10% from the measured ones, and within 25% four times in five, though small ones can be far off."}, "notes": ["The gradients are for atoms at rest. Vzz is the tensor's principal value of largest size. A coupling is the size of eQVzz/h, for the isotope's tabulated quadrupole moment Q (Stone, IAEA, INDC(NDS)-0833, 2021). A site's number counts its element's sites in the structure's order.", "Spin–orbit coupling is left out, which can move the gradients at and beside Sn. In our tests it moved some heavy elements' by next to nothing, and Bi's in Bi₂Se₃ by over half."], "caution": "Some of these results are doubtful; see the notes after them.", "structure": {"cell": {"a": 4.629, "c": 11.211}, "sites": [["Sr", "2g", 0, 0.5, 0.2707], ["Y", "1a", 0, 0, 0], ["Pd", "1c", 0.5, 0.5, 0.5], ["Pd", "1d", 0, 0, 0.5], ["Pd", "2g", 0, 0.5, 0.8549], ["Sn", "1b", 0.5, 0.5, 0], ["Sn", "2g", 0, 0.5, 0.6192]], "relaxed_in": "r²SCAN", "starting_structure": "a calculated one from the Alexandria database"}, "values": {"sites": {"Sr": {"Vzz_1e21_V_per_m2": 2.04, "asymmetry": 0.38, "isotope": "87Sr", "quadrupole_coupling_size_MHz": 15.1, "highest_NQR_line_MHz": 2.48}, "Y": {"Vzz_1e21_V_per_m2": 8.96, "asymmetry": 0.0}, "Pd1": {"Vzz_1e21_V_per_m2": 4.21, "asymmetry": 0.0, "Vzz_axis": "along c", "isotope": "105Pd", "quadrupole_coupling_size_MHz": 67.2, "highest_NQR_line_MHz": 20.1}, "Pd2": {"Vzz_1e21_V_per_m2": 3.03, "asymmetry": 0.0, "Vzz_axis": "along c", "isotope": "105Pd", "quadrupole_coupling_size_MHz": 48.3, "highest_NQR_line_MHz": 14.5}, "Pd3": {"Vzz_1e21_V_per_m2": 15.6, "asymmetry": 0.35, "Vzz_axis": "at right angles to c", "isotope": "105Pd", "quadrupole_coupling_size_MHz": 250, "highest_NQR_line_MHz": 73.2}, "Sn1": {"Vzz_1e21_V_per_m2": 7.66, "asymmetry": 0.0}, "Sn2": {"Vzz_1e21_V_per_m2": -2.07, "asymmetry": 0.44}}}, "ground_state": {"method": "r²SCAN", "program": "our DFT code", "energy_above_hull_meV_per_atom": 45, "magnetic_order": "none"}, "notes_on_the_results": {"notes": ["By Löwdin's projections, Pd1's d orbitals hold 9.37 electrons, and dxy + dx²−y² − (dxz + dyz)/2 − dz² is −0.04, with z along the axis of Vzz; Pd2's d orbitals hold 9.37 electrons, and dxy + dx²−y² − (dxz + dyz)/2 − dz² is −0.03, with z along the axis of Vzz; Pd3's d orbitals hold 9.36 electrons, and dxy + dx²−y² − (dxz + dyz)/2 − dz² is 0.00, with z along the axis of Vzz. These counts move charge from anions to cations, so they compare only between sites with like neighbours, and to about 0.03 electron. A positive imbalance makes Vzz more positive, but uneven p orbitals, which aren't counted, often outweigh it.", "The gradient at Pd1, Pd2 and Pd3 is what is left of large parts that cancel. In our repeats of gradients over 0.3 × 10²¹ V/m² that passed our other checks, our DFT code's and VASP's sizes differed by over a quarter at 3 of 36 sites of Pd and 12 of 55 of Pt.", "At Sr, Y, Sn1 and Sn2, a coarser mesh of k-points may change the gradient by up to a quarter, or by 0.04 × 10²¹ V/m² where it is small."]}, "run_times": {"this_property": ["Our DFT code, r²SCAN single point with electric field gradients (10 atoms, 1,620 k-points): 32 s on 16 vCPUs (AMD EPYC).", "Our DFT code, r²SCAN single point with electric field gradients (10 atoms, 768 k-points): 59 s on 4 vCPUs (AMD EPYC).", "Our DFT code, r²SCAN single point (10 atoms, 384 k-points): 43 s on 4 vCPUs (AMD EPYC).", "Together these used 15 vCPU-minutes."]}}